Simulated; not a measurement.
{"formula": "Rb5Li6B11O22", "space_group": "C2", "property": "electric field gradients and quadrupole couplings", "method": {"name": "r²SCAN", "program": "dft", "known_error": "In our tests on 74 crystals, 83 quadrupole couplings of various elements lay typically 10% from the measured ones, and within 25% four times in five, though small ones can be far off."}, "notes": ["The gradients are for atoms at rest. Vzz is the tensor's principal value of largest size. A coupling is the size of eQVzz/h, for the isotope's tabulated quadrupole moment Q (Stone, IAEA, INDC(NDS)-0833, 2021). A site's number counts its element's sites in the structure's order.", "The remaining notes are on the crystal's structure and ground state.", "The gap in r²SCAN is typically 20 to 30% too narrow, by our tests."], "structure": {"cell": {"a": 11.636, "b": 7.111, "c": 13.756, "beta": 106.98}, "sites": [["Rb", "2a", 0, 0, 0], ["Rb", "4c", 0.1795, 0.145, 0.7873], ["Rb", "4c", 0.2019, 0.3383, 0.4112], ["Li", "4c", 0.0805, 0.5249, 0.5946], ["Li", "4c", 0.2084, 0.3115, 0.046], ["Li", "4c", 0.2254, 0.6758, 0.7678], ["B", "2b", 0, 0.1488, 0.5], ["B", "4c", 0.0053, 0.8547, 0.4093], ["B", "4c", 0.0127, 0.7161, 0.7654], ["B", "4c", 0.0485, 0.4173, 0.164], ["B", "4c", 0.1457, 0.5602, 0.9257], ["B", "4c", 0.1572, 0.9091, 0.3162], ["O", "2b", 0, 0.3376, 0.5], ["O", "2b", 0, 0.7477, 0.5], ["O", "4c", 0.0462, 0.0453, 0.5892], ["O", "4c", 0.0517, 0.5333, 0.2454], ["O", "4c", 0.0629, 0.4119, 0.9144], ["O", "4c", 0.0633, 0.75, 0.6813], ["O", "4c", 0.07, 0.8637, 0.2253], ["O", "4c", 0.1181, 0.7105, 0.8587], ["O", "4c", 0.1305, 0.8771, 0.4067], ["O", "4c", 0.1408, 0.3125, 0.1587], ["O", "4c", 0.2362, 0.4805, 0.6831], ["O", "4c", 0.2504, 0.0558, 0.0012]], "relaxed_in": "r²SCAN", "starting_structure": "a measured one from the Crystallography Open Database"}, "values": {"sites": {"Rb1": {"Vzz_1e21_V_per_m2": 4.56, "asymmetry": 0.4, "isotope": "87Rb", "quadrupole_coupling_size_MHz": 14.7, "highest_NQR_line_MHz": 7.55}, "Rb2": {"Vzz_1e21_V_per_m2": -6.09, "asymmetry": 0.71, "isotope": "87Rb", "quadrupole_coupling_size_MHz": 19.7, "highest_NQR_line_MHz": 10.6}, "Rb3": {"Vzz_1e21_V_per_m2": -6.6, "asymmetry": 0.41, "isotope": "87Rb", "quadrupole_coupling_size_MHz": 21.3, "highest_NQR_line_MHz": 10.9}, "Li1": {"Vzz_1e21_V_per_m2": 0.34, "asymmetry": 0.5, "isotope": "7Li", "quadrupole_coupling_size_MHz": 0.324, "highest_NQR_line_MHz": 0.169}, "Li2": {"Vzz_1e21_V_per_m2": 0.21, "asymmetry": 0.09, "isotope": "7Li", "quadrupole_coupling_size_MHz": 0.207, "highest_NQR_line_MHz": 0.104}, "Li3": {"Vzz_1e21_V_per_m2": 0.32, "asymmetry": 0.65, "isotope": "7Li", "quadrupole_coupling_size_MHz": 0.31, "highest_NQR_line_MHz": 0.165}, "B1": {"Vzz_1e21_V_per_m2": 2.63, "asymmetry": 0.39, "Vzz_axis": "at 90° to its shortest bond (to O)", "isotope": "11B", "quadrupole_coupling_size_MHz": 2.58, "highest_NQR_line_MHz": 1.32}, "B2": {"Vzz_1e21_V_per_m2": -0.27, "asymmetry": 0.69, "Vzz_axis": "at 54° to its shortest bond (to O)", "isotope": "11B", "quadrupole_coupling_size_MHz": 0.267, "highest_NQR_line_MHz": 0.143}, "B3": {"Vzz_1e21_V_per_m2": 0.57, "asymmetry": 0.13, "Vzz_axis": "at 89° to its shortest bond (to O)", "isotope": "11B", "quadrupole_coupling_size_MHz": 0.557, "highest_NQR_line_MHz": 0.279}, "B4": {"Vzz_1e21_V_per_m2": 2.56, "asymmetry": 0.6, "Vzz_axis": "at 90° to its shortest bond (to O)", "isotope": "11B", "quadrupole_coupling_size_MHz": 2.51, "highest_NQR_line_MHz": 1.33}, "B5": {"Vzz_1e21_V_per_m2": 2.48, "asymmetry": 0.6, "Vzz_axis": "at 89° to its shortest bond (to O)", "isotope": "11B", "quadrupole_coupling_size_MHz": 2.43, "highest_NQR_line_MHz": 1.29}, "B6": {"Vzz_1e21_V_per_m2": 2.6, "asymmetry": 0.41, "Vzz_axis": "at 90° to its shortest bond (to O)", "isotope": "11B", "quadrupole_coupling_size_MHz": 2.56, "highest_NQR_line_MHz": 1.31}, "O1": {"Vzz_1e21_V_per_m2": -6.38, "asymmetry": 0.5, "isotope": "17O", "quadrupole_coupling_size_MHz": 3.95, "highest_NQR_line_MHz": 1.13}, "O2": {"Vzz_1e21_V_per_m2": 8.42, "asymmetry": 0.72, "isotope": "17O", "quadrupole_coupling_size_MHz": 5.21, "highest_NQR_line_MHz": 1.44}, "O3": {"Vzz_1e21_V_per_m2": 7.84, "asymmetry": 0.55, "isotope": "17O", "quadrupole_coupling_size_MHz": 4.85, "highest_NQR_line_MHz": 1.38}, "O4": {"Vzz_1e21_V_per_m2": 8.49, "asymmetry": 0.65, "isotope": "17O", "quadrupole_coupling_size_MHz": 5.25, "highest_NQR_line_MHz": 1.47}, "O5": {"Vzz_1e21_V_per_m2": 7.77, "asymmetry": 0.46, "isotope": "17O", "quadrupole_coupling_size_MHz": 4.81, "highest_NQR_line_MHz": 1.39}, "O6": {"Vzz_1e21_V_per_m2": 8.93, "asymmetry": 0.61, "isotope": "17O", "quadrupole_coupling_size_MHz": 5.53, "highest_NQR_line_MHz": 1.56}, "O7": {"Vzz_1e21_V_per_m2": 7.67, "asymmetry": 0.6, "isotope": "17O", "quadrupole_coupling_size_MHz": 4.74, "highest_NQR_line_MHz": 1.34}, "O8": {"Vzz_1e21_V_per_m2": 7.72, "asymmetry": 0.09, "isotope": "17O", "quadrupole_coupling_size_MHz": 4.78, "highest_NQR_line_MHz": 1.43}, "O9": {"Vzz_1e21_V_per_m2": 8.1, "asymmetry": 0.31, "isotope": "17O", "quadrupole_coupling_size_MHz": 5.02, "highest_NQR_line_MHz": 1.48}, "O10": {"Vzz_1e21_V_per_m2": -6.27, "asymmetry": 0.47, "isotope": "17O", "quadrupole_coupling_size_MHz": 3.88, "highest_NQR_line_MHz": 1.12}, "O11": {"Vzz_1e21_V_per_m2": -5.9, "asymmetry": 0.5, "isotope": "17O", "quadrupole_coupling_size_MHz": 3.65, "highest_NQR_line_MHz": 1.05}, "O12": {"Vzz_1e21_V_per_m2": -5.66, "asymmetry": 0.31, "isotope": "17O", "quadrupole_coupling_size_MHz": 3.5, "highest_NQR_line_MHz": 1.03}}}, "ground_state": {"method": "r²SCAN", "program": "dft", "energy_above_hull_meV_per_atom": 2, "magnetic_order": "none"}, "notes_on_the_results": {"notes": ["By Löwdin's projections, B1's p orbital along the axis of Vzz holds 0.56 electrons, and the two across it 0.63 each on average; B4's p orbital along the axis of Vzz holds 0.56 electrons, and the two across it 0.63 each on average; B6's p orbital along the axis of Vzz holds 0.56 electrons, and the two across it 0.63 each on average. These counts move charge from anions to cations, so they compare only between sites with like neighbours, and to about 0.03 electron. In our tests an imbalance of under 0.2 electron followed the gradient poorly."]}, "run_times": {"this_property": ["r²SCAN single point with electric field gradients (44 atoms, 72 k-points): 22 s on 16 vCPUs (AMD EPYC).", "r²SCAN single point (44 atoms, 72 k-points): 26 s on 16 vCPUs (AMD EPYC).", "Together these used 13 vCPU-minutes."]}}